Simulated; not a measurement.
{"formula": "HoAgS2", "space_group": "P4_32_12", "property": "relaxed structure and formation energy", "method": {"name": "r²SCAN", "program": "our DFT code", "known_error": "On compounds of trivalent lanthanides with 4f in the core in our tests, it missed measured volumes by 1.5% and five formation enthalpies by 0.1 eV per atom on average. Its competing phases and elements may have used any of our builds. Put on one zero, their energies agreed within 0.13 meV per atom in nine of ten, but about one magnetic run in fifty ended in another state."}, "notes": ["The hull is built from a list of measured and predicted phases of these elements, in the same method. Most of those were relaxed by a learned potential and then loosely by DFT, which in a few left the potential's cell as it was.", "A label such as S1 counts that element's sites, in the structure's order.", "Ho is calculated as trivalent, with its 4f electrons held in the core, so their moment and levels are left out. Its PAW file is pslibrary's, regenerated with an added f projector that was set by agreement with VASP.", "Holding 4f in the core leaves false steps in formation energy from one lanthanide to the next. The energy above the hull mostly cancels these steps. A frozen 4f shell overstates the lanthanides' contraction. In our r²SCAN tests against measured cells, insulators' volumes were typically 2% too large with Pr or Nd and 1 to 2% too small with Dy to Tm, against 0.5% too large with Y, La or Lu.", "r²SCAN puts Cu's and Ag's filled d levels too high, so such a compound's gap is typically 0.6 to 1.1 eV too narrow, and can close."], "values": {"formation_energy_eV_per_atom": -1.562, "energy_above_hull_meV_per_atom": 0, "band_gap_eV": 2.04, "gap_is_direct": false, "least_direct_gap_eV": 2.05, "density_g_per_cm3": 6.26, "volume_Å3_per_atom": 22.34, "magnetic_order_without_4f_moments": "none", "dimensions_of_bonding": 3, "is_polar": false, "nearest_neighbours_Å": {"Ag–S": 2.5, "Ho–S": 2.71}, "neighbours": {"Ag": "5 S at 2.50 to 3.29 Å", "Ho": "6 S at 2.71 to 2.74 Å [HoS₆ octahedron, angles 80 to 102°]", "S1": "2 Ag at 2.50 and 2.94 Å and 3 Ho (1 at 2.71, 1 at 2.72 and 1 at 2.74 Å)", "S2": "3 Ag (1 at 2.51, 1 at 2.74 and 1 at 3.29 Å) and 3 Ho (1 at 2.72, 1 at 2.73 and 1 at 2.74 Å)"}, "shortest_distances_of_other_pairs_Å": {"Ag–Ag": 3.38, "Ag–Ho": 3.51}, "lowest_mixture_of_other_formulas": [{"formula": "Ho2S3", "space_group": "Ia-3", "share_of_atoms": 0.625, "formation_energy_eV_per_atom": -2.411, "structure_is_by_analogy": true}, {"formula": "Ag2S", "space_group": "Cmcm", "share_of_atoms": 0.375, "formation_energy_eV_per_atom": -0.125, "structure_is_from": "the Materials Project"}], "energy_above_that_mixture_meV_per_atom": -8}, "measured": ["Measured on HoAgS2 (P21): volume 21.78 Å³/atom (diffraction)."], "structure": {"cell": {"a": 7.6, "c": 12.378}, "sites": [["Ag", "8b", 0.0165, 0.2612, 0.3137], ["Ho", "8b", 0.001, 0.2502, 0.872], ["S", "8b", 0.0187, 0.2312, 0.6508], ["S", "8b", 0.0226, 0.2722, 0.0926]], "relaxed_in": "r²SCAN", "before_relaxation": {"source": "a calculated one from the Materials Project", "space_group": "P2_1", "cell": {"a": 7.596, "b": 7.598, "c": 12.381, "beta": 90.02}, "sites": [["Ag", "2a", 0.003, 0, 0.3113], ["Ag", "2a", 0.2416, 0.7465, 0.061], ["Ag", "2a", 0.2697, 0.228, 0.5599], ["Ag", "2a", 0.4864, 0.974, 0.8097], ["Ho", "2a", 0.0009, 0.4953, 0.2467], ["Ho", "2a", 0.2485, 0.7441, 0.5033], ["Ho", "2a", 0.2508, 0.2443, 0.0035], ["Ho", "2a", 0.4999, 0.4932, 0.7467], ["S", "2a", 0.0193, 0.5132, 0.0258], ["S", "2a", 0.0222, 0.0161, 0.5327], ["S", "2a", 0.2281, 0.766, 0.2829], ["S", "2a", 0.2297, 0.7238, 0.7246], ["S", "2a", 0.2693, 0.2626, 0.2243], ["S", "2a", 0.2732, 0.2204, 0.7826], ["S", "2a", 0.4769, 0.9706, 0.0327], ["S", "2a", 0.4801, 0.474, 0.5254]]}}, "notes_on_the_results": {"notes": ["DFT reaches this structure both by itself and after a learned potential has taken the relaxation's first steps. No distortion of lower symmetry was looked for, except any that an order of spins or orbitals brings, so the crystal may be unstable against one.", "The crystal's relaxation began in space group P2_1 with 32 atoms in the primitive cell, and ended within 0.03 Å of the higher symmetry of space group P4_32_12.", "Through its 5 S, Ag shares edges with 1 Ag and 6 Ho, and corners with 6 Ag (Ag–S–Ag 100 to 168°) and 3 Ho. Through its 6 S, Ho shares edges with 6 Ag and 4 Ho, and corners with 3 Ag and 4 Ho (Ho–S–Ho 160 to 164°).", "The formation energy is relative to fcc Ag, hcp Ho (taken without spin, though weak 5d moments would lower that metal by about 20 meV per atom in r²SCAN with 4f frozen) and orthorhombic S₈.", "Another structure of this formula, one built by analogy with a form of HoAgTe₂, in space group P-42_1m, lies 4 meV per atom below the crystal, which counts as a tie, and its volume is about 4% smaller.", "The relaxed crystal is itself among the listed phases, and the Materials Project or the COD lists a sample in that entry's space group, which needn't be the relaxed crystal's.", "No moments survive from a start with parallel spins.", "The band gap is indirect, from a point near k = (0.05, 0, 0.15) to Γ. At their nearest, the two edges' k-points lie 0.09 Å⁻¹ apart. The least direct gap lies at Γ. Here k is in the reciprocal axes of the conventional cell."]}, "run_times": {"relaxation_and_ground_state": ["The learned potential PET-OMat, first guess at the structure, which DFT may not use (32 atoms): 18 s on 4 vCPUs (AMD EPYC).", "Our DFT code, r²SCAN single point, 2 runs (32 atoms, 18 k-points, spin-polarised): 38 to 54 s each on 4 vCPUs.", "Our DFT code, r²SCAN relaxation, 2 runs (32 atoms): 24 s (8 k-points, 2 steps) and 2.9 min (18 k-points, 8 steps) on 4 vCPUs (Intel Xeon 6975P-C).", "Our DFT code, r²SCAN relaxation, 2 runs (32 atoms): 34 s (18 k-points, 8 steps) and 44 s (60 k-points, 2 steps) on 16 vCPUs (AMD EPYC).", "Our DFT code, r²SCAN single point with band energies, 5 runs (32 atoms, 18 k-points): from 16 s (bands at 6 k-points) to 35 s (bands at 42 k-points) on 16 vCPUs (AMD EPYC), summing to 1.9 min.", "Together these used 72 vCPU-minutes."]}}